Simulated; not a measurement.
{"formula": "MgSnN2", "space_group": "I-42d", "property": "point defect", "of": {"defect": "Sn on N's site"}, "method": {"name": "DD-RSH-CAM supercell at one k-point, with the atoms held where r²SCAN left them after a search in PBEsol, and corrected for its size", "program": "VASP 6.6.1, with our DFT code for the band gap and the permittivities, and pydefect 0.10.1 for the correction"}, "notes": ["Charges from +3 to −1 were calculated, in a supercell of 64 atoms whose images lie 9.7 Å apart. There, at one mean-value k-point, away from Γ, VASP relaxed 16 defect structures with PBEsol, and then, with r²SCAN, the best at each charge that the defect held. A relaxation stops, often at its first step in the second functional, once it is predicted to gain under 4 meV more in the first or 8 meV in the second, and that gain is counted. One that runs out of steps may have up to 50 meV left. The size correction (after Kumagai and Oba) uses a static permittivity of 9.3 to 10.2 by axis.", "Only the nearest neighbours are listed, so longer bonds may be left out.", "The remaining notes are on the crystal's structure and ground state.", "The gap in r²SCAN is typically 20 to 30% too narrow, by our tests."], "caution": "Some of these results are doubtful; see the notes after them.", "values": {"host_band_gap_eV": 2.57, "stable_charges": null, "transition_levels": [{"charges": "+3/+1", "above_valence_band_eV": null, "below_conduction_band_eV": null}, {"charges": "+1/0", "above_valence_band_eV": null, "below_conduction_band_eV": null}]}, "structure": {"cell": {"a": 4.83, "c": 9.564}, "sites": [["Mg", "4a", 0, 0, 0], ["Sn", "4b", 0, 0, 0.5], ["N", "8d", 0.254, 0.25, 0.125]], "relaxed_in": "r²SCAN", "starting_structure": "a calculated one from the Open Quantum Materials Database"}, "ground_state": {"method": "r²SCAN", "program": "our DFT code", "energy_above_hull_meV_per_atom": 21, "magnetic_order": "none"}, "notes_on_the_results": {"notes": ["VASP then ran DD-RSH-CAM on five of the defect's structures and on the perfect cell, with the atoms held. Those are the states that were stable in r²SCAN or might become so, and the hybrid hasn't tested any other charge. The valence-band top is the perfect cell's highest level, moved by r²SCAN's step from its k-point to the true top, and the gap of 2.6 eV is DD-RSH-CAM's by our DFT code. These values leave out spin–orbit coupling, which hardly changes the ground state's gap. DD-RSH-CAM's share of exact exchange falls from 100% at short range to 18% at long range, which is the inverse of the crystal's electronic permittivity, and is half way between at 0.4 Å.", "The study in r²SCAN has these doubts. A separate search, for the crystal's doping limits, found this defect lower, with a formation energy at the valence-band top of 0.83 eV at a charge of +5 and −0.54 eV at +4. So which charges are stable isn't settled, nor is any level or energy that this undercuts. The hybrid ran only on its structures, so a level beside a charge of +5, +4, +3 and +1 isn't settled here either.", "As the Fermi level rises through the gap, the defect's charge seems to go from +3 to +1, then 0. (+3/+1) isn't settled, and came out 1.59 eV above the valence-band top and 0.98 eV below the conduction-band bottom. It takes more than one electron at once, but there the charge +2 lies 0.04 eV higher, so near that a negative U isn't shown. (+1/0) isn't settled, and came out 1.85 eV above the valence-band top and 0.73 eV below the conduction-band bottom. No negative state was found to be stable in the gap (though the crossing (0/−1) lies only 0.34 eV inside the conduction band).", "Counting from the valence-band top, the study from r²SCAN's energies, in HSE06's gap of 2.2 eV, has (+3/+1) at 1.22 eV; (+1/0) at 1.61 eV. That puts (+3/+1) 0.96 eV and (+1/0) 0.57 eV below HSE06's conduction-band bottom. Not all of that study's levels are settled.", "At a charge of 0, with one unpaired electron and 54% of the atoms' spin on one Sn, it has 2 Mg at 2.55 Å and 2 Sn at 2.57 to 2.63 Å, where N had 2 Sn at 2.07 Å and 2 Mg at 2.10 Å, and lies 0.5 Å off the site, and 2 Mg atoms have moved 0.7 Å away from the defect's site. At a charge of +1, it has 2 Mg at 2.59 to 2.65 Å, 2 Sn at 2.63 Å and 1 N at 3.15 Å, where N had 2 Sn at 2.07 Å and 2 Mg at 2.10 Å, and lies 0.5 Å off the site, and 2 Mg atoms have moved 0.7 to 0.9 Å away from the defect's site. At a charge of +3, it has 3 N at 2.20 to 2.26 Å and 2 Mg at 2.62 to 2.67 Å, where N had 2 Sn at 2.07 Å and 2 Mg at 2.10 Å (of which 2 Sn are now 2.79 to 3.60 Å away), and lies 1.5 Å off the site, and one Mg atom has moved 0.9 Å away from the defect's site.", "Not every starting structure settled in the search for a distortion that traps an electron at a charge of +1, so a lower state at a charge of 0 may have been missed.", "In r²SCAN another spin lay about as low at a charge of +1. The hybrid wasn't run with that spin, so such a charge may be more stable than it seems here.", "The remaining notes are on the crystal's structure and ground state.", "The crystal lies 21 meV per atom above another structure of this formula, one from the Materials Project in space group Pna2_1."], "on_the_method": {"known_error": "This sort of defect wasn't checked systematically, but donors' levels deeper than 0.1 eV were 0.4 eV from measured ones on average, and anion vacancies' 0.2 eV."}}, "run_times": {"this_property": ["Our DFT code, r²SCAN DFPT permittivity and Born charges with their ground state (8 atoms, 200 k-points, further k-points of its own for the field's response): 23 s on 16 vCPUs (AMD EPYC).", "Our DFT code, RPA@r²SCAN dielectric matrix at one q-point with its ground state (8 atoms, 9 k-points, 1,001 empty bands, 150 eV screening cutoff): 16 s on 16 vCPUs (AMD EPYC).", "Our DFT code, DD-RSH-CAM single point (8 atoms, 147 k-points): 13 min on 16 vCPUs (AMD EPYC).", "Our DFT code, HSE06 single point (8 atoms, 147 k-points): 7.6 min on 16 vCPUs (AMD EPYC).", "Our DFT code, r²SCAN single point with band energies (8 atoms, 6×6×6 k-mesh, bands at 4 k-points): 8 s on 4 vCPUs (AMD EPYC).", "Our DFT code, r²SCAN DFPT Γ-point phonons, permittivity and Born charges with their ground state (8 atoms, 200 k-points, further k-points of its own for the field's response): 28 s on 16 vCPUs (AMD EPYC).", "pydefect, finite-size charge corrections, 22 runs: 2 to 3 s each on 4 vCPUs, summing to 48 s.", "Its runs, timed or not, include those on the perfect crystal, and the semilocal search for the defect's structures."]}}